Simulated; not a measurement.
{"formula": "Mg3N2", "space_group": "Ia-3", "property": "refractive index and optical absorption", "method": {"name": "r²SCAN by independent particles, moved to HSE06's gap, without excitons, local fields, phonons or spin–orbit coupling", "program": "dft", "known_error": "In our tests on 54 crystals with direct gaps over 1.2 eV, it missed the refractive index measured below the gap by 3% on average, while Abbe numbers were about a quarter too high, and absorption near the edge was often only half the measured."}, "notes": ["The onsets share the error of HSE06's gap. In our tests on 150 semiconductors to which it gave 1 to 4 eV, HSE06 missed the measured gap by 0.3 eV on average, and was up to about 1 eV too narrow in ionic ones.", "The remaining notes are on the crystal's structure and ground state.", "The gap in r²SCAN is typically 20 to 30% too narrow, by our tests."], "structure": {"cell": {"a": 9.932}, "sites": [["Mg", "48e", 0.0978, 0.139, 0.6322], ["N", "8a", 0, 0, 0], ["N", "24d", 0.2808, 0, 0.25]], "relaxed_in": "r²SCAN", "starting_structure": "a calculated one from the Materials Project"}, "values": {"refractive_index_at_long_wavelengths": 2.13, "electronic_permittivity": 4.55, "refractive_index_at_589_nm": 2.25, "abbe_number": 10, "onset_of_direct_absorption_at_1_per_μm_eV": 2.76, "onset_above_band_gap_eV": 0.01, "onset_of_direct_absorption_at_10_per_μm_eV": 3.65, "direct_absorption_at_589_nm_per_μm": 0, "efficiency_of_an_ideal_solar_cell_0.5_μm_thick_by_direct_absorption_percent": 7.6}, "measured": ["The measured refractive index is 2.3, for light of 1.4 eV, at room temperature, by spectroscopic ellipsometry, on a single-crystal film (Wu, thesis, 2019).", "An index that is measured with visible or near-infrared light lies above its long-wavelength limit, and the more so the nearer the light is to the gap."], "ground_state": {"method": "r²SCAN", "program": "dft", "energy_above_hull_meV_per_atom": 0, "magnetic_order": "none"}, "notes_on_the_results": {"notes": ["Every transition is moved up by 0.54 eV, which makes the least direct gap 2.75 eV, as in HSE06. That is also its band gap.", "The transition across r²SCAN's least direct gap, at Γ, is allowed: its Kane energy 2|p|²/m is 8.8 eV, as a mean over polarisations. That is summed over the 3 transitions within about 0.03 eV of the lowest.", "Up to 10 eV, the mean ε₂, smoothed, has peaks of 6.3 at 5.9 eV and 4.2 at 8.4 eV.", "Sunlight (AM1.5G) offers 3.5 mA/cm² above the band gap of 2.75 eV, of which a film 500 nm thick on a mirror, with no reflection at its front, absorbs 3.4. With only the radiative loss of a perfect absorber with that gap, a film's efficiency would be 7.6%."]}, "run_times": {"this_property": ["HSE06 single point with band energies (40 atoms, 3×3×3 k-mesh, bands at 1 k-point): 87 s on 16 vCPUs (AMD EPYC).", "r²SCAN single point with independent-particle optics, 2 runs (40 atoms, 32 k-points): 34 s (1 k-point for the optics, 55 empty bands) and 8.8 min (110 empty bands) on 4 vCPUs (Intel Xeon).", "Together these used 60 vCPU-minutes."]}}